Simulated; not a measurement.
{"formula": "Zr3InC", "space_group": "Cmcm", "property": "optical response and colour of a metal", "method": {"name": "r²SCAN", "program": "dft", "known_error": "In our tests on 21 metals, its reflectance near 633 nm missed the measured one by 4 percentage points in the median, but by 19 to 28 in copper, TiN and AuAl₂, and in an earlier test by 38 in VN."}, "notes": ["The spectrum is that of independent particles, without local fields or spin–orbit coupling. The free electrons' damping isn't calculated, but taken as 0.1 eV. The transitions between bands are smeared by 0.1 eV, and their lifetimes, which would smooth peaks and dips, are left out.", "A reflectance is a flat surface's at normal incidence, and the colour is that of its mirror reflection in daylight. They and ε are means over polarisations. The film is free-standing and has that mean ε, and the sunlight is AM1.5G. The sphere is far smaller than the wavelength, and a value for a range is a mean over photon energy.", "The lowest plasmon is taken as the first energy at which ε₁ rises through zero with an ε₂ under 2, or under 5 if that zero is sharp. The strongest peak of energy loss can lie far higher. Over 8 eV ε₁ often grazes zero, so the plasmon can be many eV wide, and another zero could have counted. Its energy hasn't been tested against measurement."], "caution": "The crystal's structure or ground state is in some doubt; see the notes after the results.", "values": {"unscreened_plasma_energy_of_free_electrons_eV": 3.68, "least_unscreened_plasma_energy_over_polarisations_eV": 2.23, "polarisation_of_plasmon_and_onset": "along a", "lowest_plasmon_eV": 16.43, "interband_onset_eV": null, "reflectance_percent": {"450 nm": 42, "550 nm": 46, "633 nm": 48, "650 nm": 49}, "permittivity_at_633_nm": {"ε1": 4.8, "ε2": 17}, "interband_ε2": {"0.5 eV": 32, "0.75 eV": 18, "1 eV": 12, "1.25 eV": 14, "1.5 eV": 16, "2 eV": 17, "3 eV": 13, "5 eV": 8.4}, "colour_CIELAB": {"L*": 74, "a*": 1, "b*": 4, "C*": 4}, "sunlight_absorbed_by_an_opaque_piece_percent": 51, "daylight_through_a_10_nm_film_percent": 28, "width_of_hyperbolic_range_eV": 0.0, "absorption_of_a_small_sphere_in_water_um2_per_um3": {"400 to 700 nm": 15, "700 to 1350 nm": 6.2}, "mean_interband_ε2_from_800_to_2500_nm": 17}, "structure": {"cell": {"a": 3.431, "b": 12.003, "c": 9.305}, "sites": [["Zr", "4c", 0, 0.0355, 0.25], ["Zr", "8f", 0, 0.3765, 0.0387], ["In", "4c", 0, 0.7479, 0.25], ["C", "4a", 0, 0, 0]], "relaxed_in": "r²SCAN", "starting_structure": "a calculated one from the Alexandria database"}, "ground_state": {"method": "r²SCAN", "program": "dft", "energy_above_hull_meV_per_atom": 0, "magnetic_order": "none"}, "notes_on_the_results": {"notes": ["The free electrons' plasma energy is 3.68 eV (5.1 along a, 2.2 along b and 3.1 along c). The plasmon is given for light polarised along a, where the crystal conducts best. That polarisation's ε₁ first rises through zero at 1.34 eV, but with an ε₂ of 13 that is too damped to count as a plasmon. The lowest zero that is sharp, or has little loss, is the plasmon at 16.43 eV.", "Up to 8 eV, the mean ε₂ of the transitions between bands has a local peak of 19 at 1.8 eV. For light polarised along a, the ε₂ of the transitions between bands is already over 1 at 0.3 eV, the lowest energy that is looked at, so no onset is given. A clear window, in which it stays under 1 just above the plasmon, is looked for only where the plasmon lies under 5 eV.", "At 633 nm, by axis, ε is −0.22 + 13i along a, 5.8 + 19i along b and 8.7 + 19i along c.", "The absorption of a small sphere of it in water has no strong, clear peak between 0.5 and 5 eV, but rises to 49 μm² per μm³ by 5 eV. The sphere's plasmon needs ε₁ near −3.5 and a small ε₂.", "From 3.75 eV to 4.52 eV, ε₁ is negative for one polarisation and positive for another, and that is the widest of several such stretches. But to count as hyperbolic it has to be larger in size than ε₂ in both, and no such range is 0.05 eV wide. Within that stretch it comes nearest at 4.32 eV, where ε is 0.17 + 7.7i along a, −1.6 + 10i along b and 2.0 + 9.3i along c.", "The remaining notes are on the crystal's structure and ground state.", "Learned potentials relaxed some other structures of this formula and put them higher, and DFT didn't calculate them, so one may still be lower."]}, "run_times": {"this_property": ["r²SCAN single point with independent-particle optics (10 atoms, 432 k-points, 86 empty bands): 18 min on 4 vCPUs (AMD EPYC)."]}}